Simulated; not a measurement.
{"step": "Ir(acac)(CO)2* → Ir(CO)2* + acac*", "covered_by": "Al*, 18 in the cell, or 11.2 a nm²", "abbreviations": {"acac": "acetylacetonate, C5H7O2"}, "face": "Ir(111)", "about": "Part of a network of reactions for the thermal atomic layer deposition of Ir on itself. The slab was cut from the crystal at rev-vdW-DF2's lattice (a = 3.859 Å), and is 11.1 Å thick, with its lowest 67% of atoms held. In rev-vdW-DF2's tests of this slab with Cl, CO and an adatom, a finer k-mesh than the energies' moved an energy of adsorption by up to 0.02 eV (1.0%), a wider cell (where the site was the same) by 0.05 eV (2.3%), and more held layers by 0.06 eV (2.9%), where the percentages are of those energies' mean size.", "method": "Plane-wave PAW DFT in our DFT code. rev-vdW-DF2 made the structures and vibrations, from starts that learned potentials proposed, and r²SCAN+rVV10, optB88-vdW and RPBE are single points on those structures. optB88-vdW is close kin to rev-vdW-DF2, so their agreement shows little. RPBE has no dispersion, so it binds large fragments too weakly, to the slab and to each other. A star marks what is adsorbed. Energies are electronic, with no zero-point energy unless they say so. PET-MAD ran with D3 dispersion. The slab is Ir150, with its lowest 100 atoms held, in a cell of 1.61 nm² by 30 Å, with a dipole correction. Its k-mesh is 2×2 shifted for structures and 3×3 shifted for energies, which are extrapolated from a Gaussian smearing of 0.2 eV. Each energy had a search for lower electronic states. rev-vdW-DF2's also tested for a magnet, and the other methods have spin only where it found one. In a bond or a structure the slab's atoms are marked (s) and the layer's (l), and z is from the slab's highest atom under the layer alone. Atoms count as bonded within 1.22 times the sum of their covalent radii plus 0.1 Å, and hollows of different stacking aren't told apart. Wavenumbers are with the slab held still, so by the reduced mass the stretch of a bond to one of its atoms is too low, by up to about half where that atom is much the lighter. The layer is held still too, so the stretch of a heavy atom's bond to one of its light atoms can be several times too low. The layer serves as the surface. Its atoms stay near their places in the lowest arrangement found in which all touch the slab, and none of the slab's moves by over about 1.8 Å. Each energy is taken against that layer alone. Whatever the equation names is added to the whole layer. Whether such a layer would form, or last at a process's temperature, isn't tested here. Each reactant and product is at its lowest found, in a cell of its own with the whole layer.", "the_layer_alone_in_rev-vdW-DF2": {"copies_by_their_bonds": {"Al to 3 Ir": 18}, "contacts_of_bonding_length_between_copies": {"Al–Al": 33}}, "search": "The learned potential PET-MAD began 32 scans, and refined the lowest. DFT tried 3 of its lowest paths, and a lower one may exist. Moves between sites are taken to be faster than the step.", "known_errors": ["Against 15 barriers of small molecules on Ru, Rh, Ir and NiAl, derived from measurements (three are those of functionals that match molecular beams, one of them RPBE), the mean absolute error was 0.41 eV (46% of the mean size) in rev-vdW-DF2, 0.50 (55%) in r²SCAN+rVV10, 0.35 (39%) in optB88-vdW and 0.16 (18%) in RPBE. On average rev-vdW-DF2 put the 7 from the gas 0.56 eV (77%) too low, the 5 splittings on the surface 0.29 eV (31%) too low and the 3 recombinations 0.28 eV (22%) too high. In rev-vdW-DF2, 29 differences between them of over 0.2 eV (0.87 on average) were 58% off, and 86% had the right sign. So rev-vdW-DF2 missed our pass mark (0.2 eV and 25%, with differences under 50% off and 85% right in sign). RPBE met it. Trends between faces are barely tested. No measured case had a halogen, a precursor or a large ligand, or was on Mo or a silicide.", "In all 26 whole reactions that were checked against tabulated enthalpies (of metal halides, carbonyls and RuO₄), all four methods put the way from the gaseous precursor to the film too far uphill, by a mean 1.6 to 1.9 eV a molecule (47% to 57% of the mean size). Their spread doesn't show this error, and how it's shared among the steps is unknown.", "That check is of clean faces. Among spectators only two values were checked, water's binding among O on Ru and CO's barrier to burning among O on Rh (with 0.44 of a layer, against the measured 0.5), and the mean absolute error was 0.18 eV (20% of the mean size) in rev-vdW-DF2, 0.33 (37%) in r²SCAN+rVV10, 0.18 (21%) in optB88-vdW and 0.27 (30%) in RPBE. These are too few for a pass.", "A lower arrangement may exist. A fragment that is no step's reactant has seldom had such a start.", "Of 161 random states and tops on covered faces, a search twice as long from another seed found one lower by over 0.1 eV for 29 (18%), by 1.12 eV at most, and only a higher one for 25. It found one for 1 of the 2 that had none.", "In 14 random cases with no spin in the narrower cells, VASP's r²SCAN+rVV10 gave the saddles' heights over their two ends within 0.008 eV of this program's on average (1.0% of their mean size), and 0.04 eV at worst."], "outcome": "In DFT a rough band between a minimum of the reactants and one of the products showed no saddle above both, so the top is the highest minimum on it.", "top_above_the_reactants_eV": {"covered": {"rev-vdW-DF2": 0.08, "r²SCAN+rVV10": 0.13, "optB88-vdW": 0.06, "RPBE": 0.17, "range": "0.11 eV, 100% of their mean size (0.07 eV without RPBE)"}, "clean": {"rev-vdW-DF2": 1.16, "r²SCAN+rVV10": 1.17, "optB88-vdW": 1.21, "RPBE": 1.47}}, "top_above_the_free_molecule_eV": {"covered": {"rev-vdW-DF2": -3.81, "r²SCAN+rVV10": -4.3, "optB88-vdW": -4.05, "RPBE": -1.74, "range": "2.56 eV, 74% of their mean size (0.49 eV without RPBE)", "signs": "agree"}, "clean": {"rev-vdW-DF2": -1.83, "r²SCAN+rVV10": -2.4, "optB88-vdW": -1.79, "RPBE": 0.5}}, "rise_of_the_top_from_the_clean_face_eV": {"rev-vdW-DF2": -1.99, "r²SCAN+rVV10": -1.9, "optB88-vdW": -2.26, "RPBE": -2.24, "range": "0.36 eV, 17% of their mean size (0.36 eV without RPBE)", "signs": "agree"}, "rates": {"about": "By transition-state theory, at kT/h over the highest in free energy of the top and the two sides, with no tunnelling, diffusion or count of equivalent paths. Where two fragments meet, a constant is per site, and is to be multiplied by both coverages. The adsorbate's atoms vibrate harmonically on a rigid slab, with imaginary modes and those under 50 cm⁻¹ raised to that, which understates the entropy of what is loosely bound. They leave out the layer's own vibrations and the entropy of its arrangements. The products apart have no energy here, so no rise to them is counted.", "°C": [200, 300, 400], "forward": {"rev-vdW-DF2_zero_point_change_to_the_top_eV": -0.02, "rev-vdW-DF2_prefactor_over_the_top_at_300_°C_per_s": "1.7e+13", "log10_rate_constant_per_s": {"rev-vdW-DF2": [12.6, 12.8, 12.9], "r²SCAN+rVV10": [11.9, 12.3, 12.5], "optB88-vdW": [12.8, 12.9, 13.0], "RPBE": [11.6, 12.0, 12.2], "range": [1.2, 0.9, 0.8], "range_without_RPBE": [0.9, 0.6, 0.5]}}, "from_the_gas": {"about": "Of an ideal gas that is trapped at every collision, and then either leaves or takes this step, on 15 sites a nm².", "collisions_per_site_and_s_at_10_Pa": [4300.0, 3900.0, 3600.0], "log10_chance_per_collision": {"rev-vdW-DF2": [0.0, 0.0, 0.0], "r²SCAN+rVV10": [0.0, 0.0, 0.0], "optB88-vdW": [0.0, 0.0, 0.0], "RPBE": [0.0, 0.0, 0.0], "range": [0.0, 0.0, 0.0], "range_without_RPBE": [0.0, 0.0, 0.0]}}}, "in_rev-vdW-DF2": {"apart": {"Ir(acac)(CO)2*": "Ir to 3 Al; O to 2 Al; C to 1 Al; O to 1 Al (×2)"}, "along_the_path": {"before": {"eV_against_the_top_on_the_structures_mesh": -0.08, "parting_Ir1–O15_Å": 2.39, "bonded": "Ir to 3 Al; O to 2 Al; C to 1 Al; O to 1 Al (×2)"}, "top": {"eV_against_the_top_on_the_structures_mesh": 0.0, "parting_Ir1–O15_Å": 3.2, "bonded": "Ir to 3 Al; O to 2 Al; C to 1 Al; O to 1 Al (×2)"}, "after": {"eV_against_the_top_on_the_structures_mesh": 0.0, "parting_Ir1–O15_Å": 3.2, "bonded": "Ir to 3 Al; O to 2 Al; C to 1 Al; O to 1 Al (×2)"}}, "at_the_top": {"bonds_to_the_slab_Å": {"Ir1–Al(l)": [2.45, 2.46, 2.72], "O7–Al(l)": [1.83, 2.03], "C10–Al(l)": [2.07], "O15–Al(l)": [1.78], "O17–Al(l)": [1.94]}, "own_bonds_Å": {"C2–C6": 1.49, "C6–O7": 1.38, "C6–C8": 1.36, "C8–C10": 1.51, "C10–C11": 1.53, "C10–O15": 1.44, "Ir1–C16": 1.85, "C16–O17": 1.23, "Ir1–C18": 1.93, "C18–O19": 1.16}, "bader_charge_e": -4.48, "bader_charges_e": {"Ir1": -1.14, "C2": 0.03, "C6": 0.44, "O7": -1.45, "C8": -0.07, "C10": -0.09, "C11": 0.02, "O15": -1.29, "C16": 0.58, "O17": -1.34, "C18": 0.89, "O19": -1.11}, "work_function_eV": {"the_layer_alone": 4.57, "with_it": 4.45}, "wavenumbers_cm-1": "44 60 61 77 81 97 114 130 137 148 153 194 196 225 245 254 282 345 369 421 429 435 445 469 490 492 564 567 578 612 743 849 911 914 985 1009 1018 1051 1103 1145 1227 1343 1359 1396 1406 1413 1421 1539 1570 1969 2866 2905 2926 2969 2988 2991 3038", "structure_Å": "Ir1 0.00 0.00 3.83; C2 -2.28 3.25 4.84; H3 -1.66 3.80 4.10; H4 -1.63 2.93 5.67; H5 -3.03 3.97 5.22; C6 -2.94 2.08 4.21; O7 -3.82 2.35 3.18; C8 -2.75 0.77 4.51; H9 -2.18 0.50 5.42; C10 -3.59 -0.28 3.83; C11 -4.70 -0.69 4.80; H12 -5.36 -1.46 4.38; H13 -5.33 0.17 5.08; H14 -4.25 -1.11 5.72; O15 -2.83 -1.46 3.50; C16 1.20 1.39 4.02; O17 2.14 2.14 3.73; C18 0.00 -1.65 4.82; O19 0.10 -2.66 5.38; Al(l) -1.72 -1.24 2.13; Al(l) 1.26 -1.06 2.01; Al(l) -0.32 1.42 1.84; Al(l) -4.05 0.67 2.05; Al(l) -4.15 3.65 1.93; Al(l) 2.61 2.71 1.94"}}, "notes": ["Ir(acac)(CO)2* is bound differently on the clean face (Ir to 3 Ir; C to 1 Ir (×2)), so the two faces' values are of unlike states."], "doubts": ["Some of these results are doubtful; see the notes after them."], "notes_on_the_results": {"doubts": ["Ir(acac)(CO)2* moves an atom of the slab or the layer by 1.37 Å, so it doesn't simply lie on the face as that was cut.", "On PET-MAD 40 of 112 starts of Ir(acac)(CO)2* broke up, so it may split as it lands. Its state is only the lowest that stayed whole.", "The top moves an atom of the slab or the layer by 1.45 Å, so it doesn't simply lie on the face as that was cut.", "Another path has a saddle in rev-vdW-DF2, at +0.09 eV from this top."]}, "run_times": ["a search for a fragment's layers with the learned potential PET-MAD (181 atoms): 2,520 s on 16 vCPUs (AMD EPYC).", "anneals by molecular dynamics, and relaxations with a learned potential, and not DFT (168 atoms): 87 s on one shared H100.", "relaxations with a learned potential, and not DFT (168 atoms): 2 s on one shared H100.", "rev-vdW-DF2 relaxation of a slab in our DFT code, 5 runs (168 atoms): 169 to 457 s each on 16 vCPUs (AMD EPYC, Intel Xeon).", "a run of our DFT code that needed more memory, 3 runs (168 to 187 atoms): 256 to 628 s each on 16 vCPUs (AMD EPYC, Intel Xeon).", "rev-vdW-DF2 single point on a slab in our DFT code, with a search for lower electronic states, 3 runs (168 to 187 atoms): 1,118 to 1,448 s each on 32 vCPUs (AMD EPYC, Intel Xeon).", "a search for a fragment's poses with the learned potential PET-MAD (187 atoms): 4,232 s on 16 vCPUs (AMD EPYC).", "a search for a step's saddles with the learned potential PET-MAD (187 atoms): 4,622 s on 16 vCPUs (Intel Xeon).", "rev-vdW-DF2 search for a saddle and its ends in our DFT code, with the learned potential PET-MAD choosing the steps (187 atoms): 16,343 s on 16 vCPUs (Intel Xeon).", "r²SCAN+rVV10 single point on a slab in our DFT code, with a search for lower electronic states, 2 runs (168 to 187 atoms): 1,082 to 1,509 s each on 16 vCPUs (AMD EPYC, Intel Xeon).", "optB88-vdW single point on a slab in our DFT code, with a search for lower electronic states, 2 runs (168 to 187 atoms): 177 to 282 s each on 16 vCPUs (AMD EPYC).", "RPBE single point on a slab in our DFT code, with a search for lower electronic states, 2 runs (168 to 187 atoms): 310 to 412 s each on 16 vCPUs (Intel Xeon).", "rev-vdW-DF2 single point on a slab in our DFT code, with a search for lower electronic states (168 atoms): 373 s on 16 vCPUs (Intel Xeon).", "rev-vdW-DF2 force constants of an adsorbate by finite differences in our DFT code, 4 runs (187 atoms): 1,714 to 3,721 s each on 16 vCPUs (AMD EPYC, Intel Xeon)."]}